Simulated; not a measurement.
{"formula": "MnPt8Ga2", "space_group": "C2/m", "property": "magnetic ground state among collinear orders", "method": {"name": "r²SCAN", "program": "dft", "known_error": "On metals of V to Ni other than oxides and halides in our tests, it told rightly whether a magnet has a net moment or is an antiferromagnet in 82 of 96, made strong magnets' net moments 14% too large on average, and gave moments to 13 of 22 that have no magnetic order. Its competing phases and elements may have used any of our builds. Put on one zero, their energies agreed within 0.13 meV per atom in nine of ten, but about one magnetic run in fifty ended in another state."}, "notes": ["The moments are spins alone, and a site's is that within a sphere whose radius is about 0.4 of its atom's shortest bond.", "A label such as Pt1 counts that element's sites, in the structure's order.", "The values with spin–orbit coupling rest on a further run, with no atom moved and the spins started along c. All the others leave it out.", "Plain r²SCAN's moments in the antiferromagnetic metals that we tested were about right where the measured ones are large, but 1 to 2 μB too high where those are about 2 μB or less. Plain r²SCAN also gives moments, small or large, to many metals that have no magnetic order."], "caution": "Some of these results are doubtful; see the notes after them.", "values": {"magnetic_order": "antiferromagnetic", "kind_of_order_is_decided_in_this_method": true, "net_moment_μB_per_formula_unit": 0.0, "site_moments_μB": {"Mn": [4.05, -4.05], "Pt1": [0.07, -0.07], "Pt2": [0.05, -0.05], "Pt3": [0.09, -0.09]}, "with_spin_orbit": {"sizes_of_spin_moments_μB": {"Mn": 4.03}}, "without_it_on_the_same_k_points": {"sizes_of_spin_moments_μB": {"Mn": 4.04}}, "list_of_orders": [{"order": "the ground state's order (spins opposed in none of the Mn–Mn pairs at 4.00 Å, all at 6.26 Å and all at 7.27 Å)", "energy_meV_per_magnetic_atom": -50}, {"order": "spins opposed in none of the Mn–Mn pairs at 4.00 Å, all at 6.26 Å and none at 7.27 Å", "energy_meV_per_magnetic_atom": -32}, {"order": "spins opposed in none of the Mn–Mn pairs at 4.00 Å, none at 6.26 Å and all at 7.27 Å", "energy_meV_per_magnetic_atom": -19.5}, {"order": "spins opposed in all of the Mn–Mn pairs at 4.00 Å, all at 6.26 Å and half at 7.27 Å", "energy_meV_per_magnetic_atom": -10.4}, {"order": "parallel spins", "energy_meV_per_magnetic_atom": 0}]}, "structure": {"cell": {"a": 14.016, "b": 3.992, "c": 6.26, "beta": 108.94}, "sites": [["Mn", "2a", 0, 0, 0], ["Pt", "4i", 0.0977, 0, 0.4639], ["Pt", "4i", 0.1775, 0, 0.9334], ["Pt", "4i", 0.3522, 0, 0.7838], ["Pt", "4i", 0.456, 0, 0.27], ["Ga", "4i", 0.2816, 0, 0.3446]], "relaxed_in": "r²SCAN", "starting_structure": "a calculated one from the Alexandria database"}, "ground_state": {"method": "r²SCAN", "program": "dft", "energy_above_hull_meV_per_atom": 84}, "notes_on_the_results": {"notes": ["By their coarse meshes of k-points, the list's energies can be several meV off.", "Spins are parallel out to 3.99 Å, and opposed in all of the Mn–Mn pairs at 6.26 Å and in all at 7.29 Å.", "This is the lowest state found from six collinear starts. The list's distances and energies, per Mn, are from rougher runs with fewer k-points, on the structure relaxed from parallel spins. With the two compared states relaxed and with the full k-points, this state lies 51 meV per Mn below parallel spins. The list leaves out further states, from −7.8 up."]}}